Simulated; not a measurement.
{"formula": "Nb2NiSe4S2", "space_group": "C2/m", "property": "electric field gradients and quadrupole couplings", "method": {"name": "r²SCAN+rVV10", "program": "our DFT code", "known_error": "In our tests on 74 crystals, 83 quadrupole couplings of various elements lay typically 10% from the measured ones, and within 25% four times in five, though small ones can be far off."}, "notes": ["The gradients are for atoms at rest. Vzz is the tensor's principal value of largest size. A coupling is the size of eQVzz/h, for the isotope's tabulated quadrupole moment Q (Stone, IAEA, INDC(NDS)-0833, 2021). A site's number counts its element's sites in the structure's order.", "The gradient at Ni is less sure than the known error says. In our repeats of gradients over 0.3 × 10²¹ V/m² that passed our other checks, our DFT code's and VASP's sizes differed by over a quarter at 17 of 48 sites of Ni and 12 of 44 of Ir, against 4% of all others."], "caution": "Some of these results are doubtful; see the notes after them.", "structure": {"cell": {"a": 12.35, "b": 3.347, "c": 10.033, "beta": 116.37}, "sites": [["Ni", "2a", 0, 0, 0], ["Nb", "4i", 0.3268, 0, 0.7198], ["Se", "4i", 0.0036, 0, 0.7703], ["Se", "4i", 0.3411, 0, 0.4555], ["S", "4i", 0.1968, 0, 0.1141]], "relaxed_in": "r²SCAN+rVV10", "starting_structure": "a calculated one from the Open Quantum Materials Database"}, "values": {"sites": {"Ni": {"Vzz_1e21_V_per_m2": -8.51, "asymmetry": 0.29, "isotope": "61Ni", "quadrupole_coupling_size_MHz": 33.4, "highest_NQR_line_MHz": 16.9}, "Nb": {"Vzz_1e21_V_per_m2": 4.2, "asymmetry": 0.65, "Vzz_axis": "at 89° to its shortest bond (to S)", "isotope": "93Nb", "quadrupole_coupling_size_MHz": 32.5, "highest_NQR_line_MHz": 5.23}, "Se1": {"Vzz_1e21_V_per_m2": -13.7, "asymmetry": 0.68}, "Se2": {"Vzz_1e21_V_per_m2": -3.52, "asymmetry": 0.17}, "S": {"Vzz_1e21_V_per_m2": 4.91, "asymmetry": 0.2, "isotope": "33S", "quadrupole_coupling_size_MHz": 8.24, "highest_NQR_line_MHz": 4.15}}}, "ground_state": {"method": "r²SCAN+rVV10", "program": "our DFT code", "energy_above_hull_meV_per_atom": 22, "magnetic_order": "none"}, "notes_on_the_results": {"notes": ["By Löwdin's projections, Nb's d orbitals hold 3.99 electrons, and dxy + dx²−y² − (dxz + dyz)/2 − dz² is +0.04, with z along the axis of Vzz. These counts move charge from anions to cations, so they compare only between sites with like neighbours, and to about 0.03 electron. A positive imbalance makes Vzz more positive, but uneven p orbitals, which aren't counted, often outweigh it.", "At Ni, Se1, Se2 and S, a coarser mesh of k-points may change the gradient by up to a quarter, or by 0.04 × 10²¹ V/m² where it is small."]}, "run_times": {"this_property": ["Our DFT code, r²SCAN+rVV10 single point with electric field gradients, 2 runs (9 atoms): 23 s (1,152 k-points) and 38 s (2,304 k-points) on 16 vCPUs (AMD EPYC).", "Our DFT code, r²SCAN+rVV10 single point (9 atoms, 480 k-points): 18 s on 16 vCPUs (AMD EPYC).", "Together these used 21 vCPU-minutes."]}}